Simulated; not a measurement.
{"formula": "SrGaAs", "space_group": "Pnma", "property": "lattice thermal conductivity", "of": {"temperature_K": 300}, "method": {"name": "the phonons' Boltzmann equation with three-phonon, four-phonon and isotope scattering but none by electrons, and wave-like tunnelling between branches, on forces from r²SCAN+rVV10", "program": "The DFT code, phono3py 4.13 and FourPhonon 1.3, with our own scripts for the force constants", "known_error": "In our test of r²SCAN near 300 K on 44 crystals that are bonded in three dimensions, it lay typically 13% above single crystals' measured values and 50% above polycrystals', and one in ten was off by a factor of 2. None of those was a metal or a magnet, or held hydrogen."}, "notes": ["The crystal is taken as perfectly ordered, and any mixing of its elements on one kind of site, as in a solid solution, would usually lower the conductivity, and greatly if their masses differ widely.", "The conductivity is a mean over directions, for the perfect lattice as it is at 0 K, whether or not that survives to this temperature.", "The force constants were fitted to the forces in 118 randomly displaced supercells, without the long-range forces of Born charges, which need a gap.", "The strongest bonds set the cubic forces' share, which says little of a loosely held atom.", "The carriers' medians are weighted by the heat that each mode carries, and that of the free path needn't be the product of the other two. These medians follow whichever modes still carry the heat, so more scattering can raise them.", "Branches are counted from the lowest at each wavevector.", "The phonons' mesh has 637 wavevectors, and a listed mode's share of the heat is that of all its equivalent wavevectors together. The modes nearest Γ also stand for the longer waves that the mesh misses, so their shares, and those of the lowest frequencies, depend on the mesh.", "Tunnelling between branches is in the conductivity, and is left out of the shares of the heat and of the medians.", "The heat capacity and the diffusivity too are the vibrations' alone.", "The supercells' electrons are smeared by 0.2 eV, which weakens any anomaly that comes from the Fermi surface.", "Wavevectors q are in the reciprocal axes of the conventional cell."], "caution": "Some of these results are doubtful; see the notes after them.", "structure": {"cell": {"a": 7.474, "b": 4.648, "c": 8.845}, "sites": [["Sr", "4c", 0.1279, 0.25, 0.1651], ["Ga", "4c", 0.4917, 0.25, 0.9299], ["As", "4c", 0.1611, 0.25, 0.8203]], "relaxed_in": "r²SCAN+rVV10", "starting_structure": "a calculated one from the Alexandria database"}, "values": {"conductivity_W_per_m_K": 3.2, "conductivity_by_axis_W_per_m_K": {"a": 2.8, "b": 4.2, "c": 2.4}, "isotopically_pure_conductivity_W_per_m_K": 3.2, "conductivity_in_100_nm_grains_W_per_m_K": 2.3, "conductivity_by_axis_within_one_100_nm_grain_W_per_m_K": {"a": 2.2, "b": 3.2, "c": 1.6}, "frequency_below_which_heat_is_carried_in_100_nm_grains_cm-1": {"50%": 63, "90%": 130}, "percent_of_heat_by_the_lowest_three_branches_in_100_nm_grains": 51, "lattice_thermal_diffusivity_mm2_per_s": 2.0, "isochoric_heat_capacity_MJ_per_m3_K": 1.56, "heat_carriers": {"median_free_path_nm": 19, "median_speed_km_per_s": 2.1, "median_lifetime_ps": 8.4, "percent_of_heat_capacity_that_carries_half_the_heat": 2.0}, "frequency_below_which_heat_is_carried_cm-1": {"50%": 51, "90%": 123}, "percent_of_heat_by_frequency_cm-1": {"0 to 20": 11, "20 to 40": 29, "40 to 60": 20, "60 to 80": 17, "80 to 100": 9, "100 to 120": 5, "120 to 140": 6, "over 140": 5}, "percent_of_heat_by_branch": {"1": 23, "2": 17, "3": 21, "4": 5, "5": 4, "6": 3, "7 to 36": 26}, "modes_that_carry_the_most_heat": [{"branch": 3, "at": "q = (0, 1/13, 0)", "equivalent_wavevectors": 2, "frequency_cm-1": 23, "speed_km_per_s": 4.2, "lifetime_ps": 65, "percent_of_heat": 2.8}, {"branch": 3, "at": "q = (0, 0, 1/7)", "equivalent_wavevectors": 2, "frequency_cm-1": 22, "speed_km_per_s": 4.0, "lifetime_ps": 72, "percent_of_heat": 2.7}, {"branch": 3, "at": "q = (0, 1/13, 1/7)", "equivalent_wavevectors": 4, "frequency_cm-1": 32, "speed_km_per_s": 4.1, "lifetime_ps": 31, "percent_of_heat": 2.2}, {"branch": 1, "at": "q = (0, 1/13, 1/7)", "equivalent_wavevectors": 4, "frequency_cm-1": 17, "speed_km_per_s": 2.1, "lifetime_ps": 95, "percent_of_heat": 1.9}, {"branch": 3, "at": "q = (1/7, 0, 0)", "equivalent_wavevectors": 2, "frequency_cm-1": 24, "speed_km_per_s": 3.8, "lifetime_ps": 43, "percent_of_heat": 1.8}, {"branch": 3, "at": "q = (1/7, 0, 1/7)", "equivalent_wavevectors": 4, "frequency_cm-1": 33, "speed_km_per_s": 3.9, "lifetime_ps": 25, "percent_of_heat": 1.8}, {"branch": 3, "at": "q = (1/7, 1/13, 1/7)", "equivalent_wavevectors": 8, "frequency_cm-1": 41, "speed_km_per_s": 4.0, "lifetime_ps": 14, "percent_of_heat": 1.7}, {"branch": 1, "at": "q = (0, 1/13, 0)", "equivalent_wavevectors": 2, "frequency_cm-1": 13, "speed_km_per_s": 2.3, "lifetime_ps": 120, "percent_of_heat": 1.6}], "heat_capacity_weighted_anharmonic_linewidth_percent_of_frequency": 1.7, "cubic_forces_at_classical_thermal_displacements_percent_of_harmonic": 21, "four_phonon_percent_of_heat_carrying_phonons_scattering": 5, "tunnelling_percent_of_conductivity": 5}, "ground_state": {"method": "r²SCAN+rVV10", "program": "dft", "energy_above_hull_meV_per_atom": 19, "magnetic_order": "none"}, "notes_on_the_results": {"notes": ["In r²SCAN+rVV10 the crystal has no gap, or one of under 0.1 eV. Heat that electrons carry, which is most of a good metal's, is left out, and so is their scattering of phonons. In our test, InAs, InSb and black phosphorus, whose calculated gaps are under 0.1 eV, came within 13% of their measured conductivities. Cu, TiC and θ-TaN came within 15% of the lattice's part in published calculations that have that scattering, but W was 4 times as high. Al was about 2 to 3.5 times as high as published even without it. TiN, HfN, TaC and NbC, which were checked for their high values, were 4 to 9 times as high as published lattice parts.", "The conductivity would be 6% higher without four-phonon scattering, and 1% lower in the relaxation-time approximation.", "Our own correction for the longest sound waves, which phono3py's mesh samples poorly, gives 10% of the conductivity.", "The grains' walls are taken to scatter every phonon. The conductivity in grains includes 0.15 W/(m K) of tunnelling, which was calculated again with the walls' scattering added to the modes' widths. The values by axis within one grain include tunnelling.", "Tunnelling isn't calculated again for the mean values without four-phonon scattering and with one isotope of each element, but is held at 0.14 W/(m K).", "By the fitted force constants, the lowest optical mode at Γ is 47 cm⁻¹, moving the atoms mostly along b, with 52% of its kinetic energy on As and 46% on Sr; and the lowest mode of the waves that double the cell, at q = (0, 0, 1/2), is 35 cm⁻¹, moving the atoms mostly along b, with 43% of its kinetic energy on As, 42% on Sr and 15% on Ga. Under 40 cm⁻¹ the fit can be off by tens of cm⁻¹, and can hide a weak instability. A mode can be low because its atoms are heavy, so these shares needn't show which atom is held most loosely.", "A separate calculation of its harmonic spectrum, by frozen waves, found no imaginary mode at its own wavevectors.", "The remaining notes are on the crystal's structure and ground state.", "The ground state's bands, in r²SCAN+rVV10, touch or overlap only slightly, and that functional can close a real gap."]}, "run_times": {"this_property": ["Drawing of randomly displaced supercells: 1 s on 4 vCPUs (AMD EPYC).", "r²SCAN+rVV10 single point, 122 runs: from 16 s (36 atoms, 18 k-points) to 93 s (60 atoms, 40 k-points) on 16 vCPUs (AMD EPYC), summing to 75 min.", "phono3py and FourPhonon, phonon Boltzmann transport with three-phonon scattering and randomly sampled four-phonon processes, after a fit of force constants to given forces (12 atoms, 637 three-phonon q-points): 2.6 min on 16 vCPUs (Intel Xeon).", "Together these used 21 vCPU-hours."]}}